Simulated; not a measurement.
{"formula": "SrSeO4", "space_group": "P2_1/c", "property": "an insulator's band gap by Slater's half-occupation idea, a semilocal stand-in for GW", "method": {"name": "the DFT-1/2 method, starting from the crystal as relaxed in r²SCAN", "program": "VASP 6.6.1; Quantum ESPRESSO 7.5 for the free atoms' tabulated potentials", "run_in": "PBEsol-1/2", "in_general": "Ferreira, Marques and Teles's method (2008) adds to PBEsol the change in an atom's potential on losing half an electron, cut off to give the widest gap. It is self-consistent, without spin–orbit coupling. Against Tran and Blaha's measured gaps (2017), ours average 0.3 eV too wide for 32 semiconductors (at worst 1.0), and too narrow for five wide-gap oxides (0.5), seven wide-gap halides (1.0), and copper(I) oxide and halides (0.9). Quantum ESPRESSO's atomic code gives that change in the potential, and VASP the levels. Our own scripts trim the change, add it to the PAW data, choose the shells and radii, and find the band edges.", "caveats": ["Its base functional and its rule for d shells were kept here partly because the alternatives overshot measured gaps further, and this crystal may have been among those compared."]}, "structure": {"cell": {"a": 6.871, "b": 7.355, "c": 8.665, "beta": 127.03}, "sites": [["Sr", "4e", 0.1787, 0.1567, 0.2795], ["Se", "4e", 0.3085, 0.665, 0.1935], ["O", "4e", 0.1165, 0.6621, 0.6148], ["O", "4e", 0.1913, 0.5047, 0.2469], ["O", "4e", 0.3287, 0.6099, 0.0194], ["O", "4e", 0.4108, 0.2152, 0.1241]], "relaxed_in": "r²SCAN", "starting_structure": "a measured one from the Crystallography Open Database"}, "values": {"band_gap_in_PBEsol-1/2_in_eV": 5.5, "excess_of_the_least_direct_gap_over_the_band_gap_in_PBEsol-1/2_in_eV": 0.02}, "notes_on_the_results": {"notes": ["Band gap in PBEsol-1/2, by VASP, on the structure that r²SCAN gave: 5.50 eV, indirect, from the zone-boundary point k = (0.5, 0, 0) to Γ. The least direct gap is 5.53 eV, at Γ. Here k is in the reciprocal axes of the conventional cell.", "In plain PBEsol, the valence top's projection on the atoms' orbitals is 99% O p. Half an electron was taken from O 2p.", "The radius was scanned on a coarser k-mesh, where plain PBEsol gives a gap of 3.91 eV. With O 2p's potential cut off at 1.24, 1.45 and 1.70 Å, the gap is 5.35, 5.49 and 5.14 eV, so 1.40 Å was taken, at the peak of a curve through those.", "With the correction, the projection is 100% O p at the valence top, and 46% O p, 27% Se s, 13% O s and 12% Sr s at the conduction bottom.", "Band gap in r²SCAN itself, by our DFT code in the ground state: 4.67 eV, indirect, from the zone-boundary point k = (0.5, 0, 0) to Γ."]}, "run_times": {"this_calculation": ["VASP, PBEsol-1/2 ground state and band-edge search, with the coarser runs that choose the correction (24 atoms, 36 k-points): 11 min on 16 vCPUs (AMD EPYC)."]}}